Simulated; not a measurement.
{"material": "amorphous Y₀.₈Si₀.₂O₁.₆ on InGaSb₂", "family": "amorphous insulators on silicon, germanium and other cubic channels", "design": {"channel": "InGaSb2", "host": "Y", "guest": "Si", "share": 0.2, "nitrogen": 0}, "what": "one cell of amorphous Y₀.₈Si₀.₂O₁.₆", "formula": "Y32O64Si8", "method": "Quenched from the melt with the learned potential PET-MAD, which also gave the vibrations, and relaxed with its cell in r²SCAN (our DFT code). The gap with vibrations is from one snapshot, so its difference from the gap at rest is noisy. A gap is at Γ. It passes over one filled level for every 20 anions, and up to as many empty ones that are spread over fewer than ten atoms. The optical permittivity is from r²SCAN in VASP.", "check_against_measurements": {"summary": "This method failed its check, against internal photoemission from one group on 12 channels and photoemission from seven groups on silicon. Between channels, a change in the insulator's conduction edge over the channel's valence edge was 0.68 eV off (root mean square), where 0.5 was allowed and predicting no change gives 0.70. A change of insulator was 0.69 eV off for electrons, against 0.64, and 0.87 for holes, against 0.92. Without silica, both were about twice as far off as predicting no change. Against internal photoemission, the conduction edges of insulators other than silica lay 0.5 eV too low on silicon, on average, and 0.5 eV too high on germanium. Barriers for holes were 0.7 eV too high on average, and Al₂O₃'s and HfO₂'s on silicon 0.9 to 2.3 eV too high. Nine of the alloy channels weren't compared, SiGe among them. The channel's gap, which the barrier for electrons subtracts, is unchecked, as are the density, the permittivity and the bonds.", "properties": {}}, "caveats": ["By our own rule, a cell is partly crystallised if its cations' strongest Bragg peak is over half a perfect crystal's. Glassy ones have 0.15 to 0.4 of it, and some lie between.", "The hybrid's gaps of these glasses can miss those of real films by about 2 eV either way. Silica's is 9.9 eV against a measured 8.9 (Afanas'ev and Stesmans, 2000)."], "quench_ps": 13.8, "partly_crystallised": false, "density_g_cm3": 4.653, "optical_permittivity_zz": 3.489, "gap_ev": {"r2scan": 4.415, "hse06": 5.426, "dielectric_dependent_pbe0": 6.501, "dielectric_dependent_pbe0_with_vibrations": 6.328}, "cations": {"Si": {"anions_around": 4.0, "median_bond_angstrom": 1.626}, "Y": {"anions_around": 6.656, "median_bond_angstrom": 2.312}}, "largest_force_left_ev_angstrom": 0.03, "structure_from_learned_potential": {"lattice_angstrom": [[11.357, 0.0, 0.0], [0.0, 11.357, 0.0], [0.0, 0.0, 11.357]], "sites_fractional": [["O", 0.9203, 0.7454, 0.6844], ["Y", 0.6312, 0.4076, 0.251], ["Y", 0.2867, 0.326, 0.7785], ["O", 0.9891, 0.0323, 0.73], ["Si", 0.4003, 0.7405, 0.4101], ["O", 0.5222, 0.5973, 0.6289], ["O", 0.6423, 0.0731, 0.5581], ["Si", 0.8501, 0.4697, 0.099], ["O", 0.5597, 0.7487, 0.0178], ["O", 0.4265, 0.3235, 0.3848], ["Y", 0.3084, 0.4639, 0.2993], ["O", 0.9464, 0.2987, 0.6221], ["O", 0.0715, 0.0959, 0.9329], ["O", 0.6522, 0.8678, 0.1887], ["Y", 0.7969, 0.9196, 0.7359], ["Y", 0.9626, 0.6927, 0.8908], ["O", 0.0922, 0.6101, 0.5003], ["O", 0.1488, 0.5565, 0.228], ["Y", 0.0867, 0.789, 0.5731], ["O", 0.9801, 0.4182, 0.1228], ["O", 0.7522, 0.3652, 0.1017], ["Y", 0.719, 0.193, 0.9997], ["O", 0.5697, 0.2341, 0.153], ["Y", 0.5898, 0.1808, 0.7295], ["O", 0.7226, 0.071, 0.8254], ["O", 0.3399, 0.8045, 0.2964], ["O", 0.1409, 0.1439, 0.3871], ["O", 0.6417, 0.8329, 0.6549], ["O", 0.9157, 0.9179, 0.5114], ["O", 0.8428, 0.5533, 0.9807], ["Y", 0.5982, 0.7077, 0.8074], ["Y", 0.2467, 0.7855, 0.8922], ["Y", 0.4886, 0.154, 0.3063], ["O", 0.0485, 0.8759, 0.8963], ["O", 0.6673, 0.0435, 0.3319], ["O", 0.7807, 0.046, 0.1126], ["O", 0.3904, 0.0566, 0.4475], ["Y", 0.4454, 0.8678, 0.1246], ["O", 0.2772, 0.4566, 0.6396], ["Y", 0.3307, 0.6363, 0.6515], ["Y", 0.6702, 0.6683, 0.5125], ["O", 0.1198, 0.356, 0.8702], ["O", 0.1757, 0.7259, 0.7281], ["O", 0.5356, 0.7872, 0.4268], ["O", 0.1643, 0.2269, 0.6514], ["Y", 0.441, 0.5932, 0.0038], ["Si", 0.908, 0.8497, 0.3868], ["O", 0.0394, 0.1453, 0.1575], ["Y", 0.5117, 0.419, 0.5507], ["Y", 0.0651, 0.293, 0.2736], ["Si", 0.0835, 0.9971, 0.8313], ["O", 0.6686, 0.3485, 0.6571], ["Y", 0.1403, 0.7363, 0.1615], ["Y", 0.9618, 0.5886, 0.3545], ["O", 0.3347, 0.1657, 0.9094], ["Y", 0.726, 0.4374, 0.8314], ["O", 0.1525, 0.9592, 0.5256], ["O", 0.2439, 0.3102, 0.1467], ["Y", 0.2895, 0.2243, 0.5052], ["Y", 0.8051, 0.359, 0.5079], ["O", 0.0384, 0.7966, 0.3494], ["O", 0.3864, 0.5988, 0.4154], ["O", 0.9601, 0.5292, 0.7517], ["O", 0.5963, 0.5429, 0.9084], ["Y", 0.149, 0.4558, 0.0256], ["Y", 0.4383, 0.3064, 0.0344], ["O", 0.4294, 0.2656, 0.647], ["O", 0.9398, 0.7768, 0.0913], ["Si", 0.8782, 0.6079, 0.6679], ["O", 0.9465, 0.4, 0.3825], ["O", 0.1888, 0.3706, 0.4163], ["Y", 0.4921, 0.9334, 0.5682], ["Si", 0.3519, 0.035, 0.8483], ["Y", 0.7456, 0.7252, 0.0752], ["Si", 0.7112, 0.1268, 0.4448], ["Y", 0.9898, 0.2446, 0.801], ["Y", 0.0899, 0.4337, 0.5732], ["O", 0.3191, 0.7325, 0.0723], ["O", 0.6503, 0.491, 0.4287], ["O", 0.3379, 0.7963, 0.5296], ["O", 0.4003, 0.6941, 0.8257], ["Y", 0.9731, 0.9757, 0.0901], ["O", 0.7423, 0.6029, 0.714], ["O", 0.4478, 0.0255, 0.7442], ["Y", 0.0224, 0.0996, 0.5394], ["O", 0.6554, 0.2536, 0.4037], ["O", 0.5765, 0.2787, 0.8986], ["O", 0.8363, 0.2927, 0.8911], ["O", 0.3703, 0.0524, 0.194], ["Si", 0.7368, 0.9729, 0.2262], ["O", 0.3684, 0.9442, 0.9567], ["O", 0.8627, 0.5563, 0.5358], ["O", 0.8669, 0.9389, 0.2797], ["O", 0.7964, 0.5578, 0.2031], ["Y", 0.2136, 0.1164, 0.0865], ["O", 0.1255, 0.6448, 0.9802], ["O", 0.8474, 0.1526, 0.4597], ["Y", 0.2304, 0.9707, 0.3542], ["O", 0.1528, 0.9348, 0.1549], ["O", 0.2233, 0.9856, 0.7935], ["O", 0.7778, 0.7919, 0.8867], ["O", 0.3357, 0.4396, 0.9388], ["O", 0.8202, 0.7381, 0.3918], ["O", 0.4693, 0.4685, 0.1601]]}, "structure_after_r2scan": {"lattice_angstrom": [[11.289, 0.144, 0.115], [0.144, 11.508, -0.176], [0.115, -0.176, 11.25]], "sites_fractional": [["O", 0.9159, 0.7458, 0.678], ["Y", 0.631, 0.4164, 0.2446], ["Y", 0.2955, 0.3239, 0.7819], ["O", 0.9919, 0.0323, 0.7266], ["Si", 0.4016, 0.7424, 0.4113], ["O", 0.5234, 0.591, 0.6272], ["O", 0.658, 0.0585, 0.5705], ["Si", 0.85, 0.4757, 0.0914], ["O", 0.5602, 0.7417, 0.021], ["O", 0.4206, 0.3263, 0.386], ["Y", 0.2999, 0.466, 0.3069], ["O", 0.9549, 0.304, 0.6174], ["O", 0.0734, 0.1003, 0.9315], ["O", 0.6498, 0.8796, 0.1816], ["Y", 0.791, 0.9174, 0.7307], ["Y", 0.9668, 0.6982, 0.8861], ["O", 0.0934, 0.6076, 0.5019], ["O", 0.1439, 0.5575, 0.2259], ["Y", 0.0866, 0.7883, 0.5698], ["O", 0.9781, 0.4167, 0.1138], ["O", 0.7472, 0.3791, 0.0848], ["Y", 0.7213, 0.1943, 0.9986], ["O", 0.5758, 0.242, 0.1608], ["Y", 0.5938, 0.1796, 0.7334], ["O", 0.7192, 0.0662, 0.8332], ["O", 0.344, 0.8088, 0.2993], ["O", 0.1445, 0.1471, 0.3886], ["O", 0.6378, 0.8252, 0.6561], ["O", 0.9108, 0.9175, 0.5118], ["O", 0.8478, 0.5578, 0.9739], ["Y", 0.5981, 0.7059, 0.8111], ["Y", 0.246, 0.7877, 0.8949], ["Y", 0.4929, 0.158, 0.3103], ["O", 0.0468, 0.8825, 0.8962], ["O", 0.6674, 0.046, 0.3379], ["O", 0.7844, 0.0533, 0.1183], ["O", 0.3949, 0.0596, 0.4498], ["Y", 0.4447, 0.8686, 0.1233], ["O", 0.2884, 0.4525, 0.6391], ["Y", 0.3337, 0.6353, 0.6489], ["Y", 0.6672, 0.6608, 0.5129], ["O", 0.1196, 0.3698, 0.8591], ["O", 0.1714, 0.7261, 0.7287], ["O", 0.5393, 0.7803, 0.4233], ["O", 0.1702, 0.2224, 0.6597], ["Y", 0.4376, 0.5904, 0.0054], ["Si", 0.9022, 0.8444, 0.3872], ["O", 0.0389, 0.1427, 0.1604], ["Y", 0.5163, 0.4085, 0.5533], ["Y", 0.0612, 0.2923, 0.2735], ["Si", 0.084, 0.9987, 0.8291], ["O", 0.6713, 0.3459, 0.6631], ["Y", 0.1351, 0.7377, 0.1633], ["Y", 0.9604, 0.5821, 0.3535], ["O", 0.3308, 0.1638, 0.9107], ["Y", 0.7298, 0.4364, 0.8327], ["O", 0.149, 0.9539, 0.5139], ["O", 0.2401, 0.3084, 0.147], ["Y", 0.2867, 0.2297, 0.5059], ["Y", 0.8075, 0.3561, 0.5063], ["O", 0.0321, 0.7857, 0.3473], ["O", 0.3799, 0.6042, 0.4145], ["O", 0.9693, 0.5374, 0.744], ["O", 0.59, 0.5393, 0.9014], ["Y", 0.1473, 0.4603, 0.0255], ["Y", 0.4334, 0.3048, 0.045], ["O", 0.4341, 0.2589, 0.6469], ["O", 0.9421, 0.781, 0.087], ["Si", 0.8788, 0.6095, 0.6644], ["O", 0.9198, 0.3966, 0.3567], ["O", 0.1758, 0.3742, 0.4204], ["Y", 0.4961, 0.9325, 0.5673], ["Si", 0.3517, 0.0335, 0.8479], ["Y", 0.7489, 0.7299, 0.0759], ["Si", 0.7119, 0.1232, 0.4562], ["Y", 0.9999, 0.2457, 0.7975], ["Y", 0.0948, 0.4438, 0.5944], ["O", 0.3175, 0.7363, 0.073], ["O", 0.6512, 0.4836, 0.4276], ["O", 0.3433, 0.7987, 0.5371], ["O", 0.3986, 0.6921, 0.8263], ["Y", 0.9751, 0.9772, 0.0887], ["O", 0.7447, 0.5989, 0.7161], ["O", 0.4519, 0.0248, 0.7448], ["Y", 0.0224, 0.0966, 0.536], ["O", 0.6426, 0.246, 0.4319], ["O", 0.5711, 0.2733, 0.9051], ["O", 0.8359, 0.2851, 0.8805], ["O", 0.3731, 0.0582, 0.1948], ["Si", 0.7372, 0.9772, 0.2262], ["O", 0.3669, 0.9456, 0.957], ["O", 0.8645, 0.5516, 0.5326], ["O", 0.8638, 0.9316, 0.2791], ["O", 0.7966, 0.566, 0.1982], ["Y", 0.2152, 0.1145, 0.0867], ["O", 0.1277, 0.6464, 0.9788], ["O", 0.8486, 0.1535, 0.4581], ["Y", 0.2388, 0.9774, 0.3501], ["O", 0.1554, 0.9343, 0.155], ["O", 0.2256, 0.9823, 0.7909], ["O", 0.7769, 0.792, 0.8864], ["O", 0.3358, 0.4354, 0.9451], ["O", 0.8157, 0.7355, 0.3941], ["O", 0.4635, 0.4703, 0.163]]}, "run_times": ["r²SCAN and HSE06 on the channel's crystal in our DFT code (8 atoms): 296 s on 16 vCPUs (Intel Xeon).", "melt, quench and vibrations of the glass with PET-MAD, 6 runs (104 atoms): 2,905 to 3,006 s each on 4 vCPUs (AMD EPYC).", "r²SCAN relaxation of the glass in our DFT code, 6 runs (104 atoms): 149 to 583 s each on 16 vCPUs (AMD EPYC, Intel Xeon).", "levels of the glass in our DFT code, once with HSE06 and twice with dielectric-dependent PBE0, 6 runs (104 atoms): 224 to 432 s each on 16 vCPUs (AMD EPYC, Intel Xeon).", "melt and quench of the insulator on the channel with PET-MAD, 10 runs (269 atoms): 813 to 1,860 s each on 16 vCPUs (AMD EPYC).", "r²SCAN relaxation of the stack in our DFT code, 10 runs (269 atoms): 345 to 575 s each on 16 vCPUs (AMD EPYC, Intel Xeon)."]}